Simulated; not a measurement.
{"formula": "C8H2O4Br4", "space_group": "C2/m", "property": "effective masses", "method": {"name": "r²SCAN+rVV10 without spin–orbit coupling or phonons, as the bare bands' conductivity masses, averaged over each edge's carriers at 300 K", "program": "The DFT code and BoltzTraP2 26.3.1"}, "notes": ["A carrier's mass is the harmonic mean over directions.", "The distance to the next band is the least at one k-point, among the states within 0.1 eV of the edge.", "Coordinates of k are in the reciprocal axes of the conventional cell.", "The remaining notes are on the crystal's structure and ground state.", "In a crystal of molecules, the gap in r²SCAN+rVV10 was typically 35 to 45% narrower than by G₀W₀ in our tests."], "caution": "Some of these results are doubtful; see the notes after them.", "structure": {"cell": {"a": 8.073, "b": 11.233, "c": 6.554, "beta": 100.17}, "sites": [["C", "4i", 0.1306, 0, 0.1692], ["C", "4i", 0.2904, 0, 0.3258], ["C", "8j", 0.0643, 0.1077, 0.0863], ["H", "4i", 0.3925, 0, 0.6076], ["O", "4i", 0.275, 0, 0.5212], ["O", "4i", 0.4237, 0, 0.2617], ["Br", "8j", 0.1464, 0.2493, 0.2198]], "relaxed_in": "r²SCAN+rVV10", "starting_structure": "a measured one from the Crystallography Open Database"}, "values": {"electron_mass_mₑ": 3.0, "electron_masses_by_direction_mₑ": {"at 4° from [101]": 1.6, "along b": 4.0, "at 16° from [10−1]": 8.1}, "electron_density_of_states_mass_mₑ": 8.1, "effective_density_of_conduction_states_at_300_K_per_cm3": 5.8e+20, "conduction_bottom_at": "zone-boundary point k = (0.5, 0.5, −0.5)", "distance_to_the_next_conduction_band_eV": 0.0, "hole_mass_mₑ": 3.9, "hole_masses_by_direction_mₑ": {"at 14° from [10−1]": 2.1, "along b": 5.9, "at 21° from the normal to the ab plane": 7.8}, "hole_density_of_states_mass_mₑ": 4.0, "effective_density_of_valence_states_at_300_K_per_cm3": 2e+20, "valence_top_at": "zone-boundary point k = (0, 1, 0)", "distance_to_the_next_valence_band_eV": 0.4}, "ground_state": {"method": "r²SCAN+rVV10", "program": "dft", "energy_above_hull_meV_per_atom": 213, "magnetic_order": "none"}, "notes_on_the_results": {"notes": ["The remaining notes are on the crystal's structure and ground state.", "The crystal's relaxation moved far from the starting structure.", "Its cell's b ends 9% longer than in the measured structure from which it began, which is beyond the usual error."], "on_the_method": {"known_error": "We have no test on crystals of molecules or on bands as narrow as its holes', whose masses depend strongly on the functional, and whose real carriers often hop as small polarons."}}, "run_times": {"this_property": ["r²SCAN+rVV10 single point with band energies, 5 runs (18 atoms, 36 k-points): from 7 s (bands at 63 k-points) to 14 s (bands at 320 k-points) on 16 vCPUs (AMD EPYC), summing to 58 s.", "BoltzTraP2, band interpolation and Boltzmann transport (18 atoms, 5 bands, 577 irreducible k-points): 7 s on 4 vCPUs (AMD EPYC).", "Together these used 16 vCPU-minutes."]}}